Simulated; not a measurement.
{"formula": "Ho2Mo3Si4", "space_group": "P2_1/c", "property": "plasma frequency and Fermi velocity", "method": {"name": "r²SCAN", "program": "Our DFT code and BoltzTraP2 26.3.1", "known_error": "In our tests on 28 metals, its plasma frequencies missed the measured ones by 13% in the median and were mostly too high, most of all in the magnets Fe and FeSn, at 1.7 and 2.6 times the measured."}, "notes": ["BoltzTraP2 interpolated the bands from 11580 irreducible k-points. The sums over the Fermi surface are at 300 K, without spin–orbit coupling. The plasma frequency is Drude's, unscreened. All electrons are taken to have one mean free path λ, which isn't calculated. Correlations that make electrons heavier are left out.", "The remaining notes are on the crystal's structure and ground state.", "A real form can lie above another if it is made at high pressure or temperature. DFT can also misrank two forms, as r²SCAN puts rutile above anatase, and hcp Co above bcc.", "Ho is calculated as trivalent, with its 4f electrons held in the core, so their moment and levels are left out. Its PAW file is pslibrary's, regenerated with an added f projector that was set by agreement with VASP."], "caution": "The crystal's structure or ground state is in some doubt; see the notes after the results.", "values": {"plasma_frequency_eV": 1.48, "rms_fermi_velocity_1e5_m_per_s": 2.2, "resistivity_times_mean_free_path_1e-16_ohm_m2": 55.1, "lowest_plasma_frequency_eV": 1.36, "highest_plasma_frequency_eV": 1.59, "resistivity_times_mean_free_path_along_best_axis_1e-16_ohm_m2": 48.6, "resistivity_times_mean_free_path_along_worst_axis_1e-16_ohm_m2": 62.9}, "structure": {"cell": {"a": 6.826, "b": 6.887, "c": 6.707, "beta": 108.86}, "sites": [["Ho", "4e", 0.3086, 0.1701, 0.4375], ["Mo", "2a", 0, 0, 0], ["Mo", "4e", 0.2506, 0.6629, 0.2514], ["Si", "4e", 0.0048, 0.6312, 0.8723], ["Si", "4e", 0.4104, 0.5445, 0.6321]], "relaxed_in": "r²SCAN", "starting_structure": "a calculated one from the Materials Project"}, "ground_state": {"method": "r²SCAN", "program": "our DFT code", "energy_above_hull_meV_per_atom": 6, "magnetic_order_without_4f_moments": "none"}, "notes_on_the_results": {"notes": ["The plasma frequency is 1.59 eV along b, 1.49 at 8° from [101] and 1.36 at 7° from [10−1], with a root mean square of 1.48. On their own k-mesh, these sums have 0.29 states per eV and atom at the Fermi level.", "The resistivity times λ is 48.6 × 10⁻¹⁶ Ω m² along b, 55.6 at 4° from [101] and 62.9 at 3° from [10−1], with a harmonic mean of 55.1.", "The remaining notes are on the crystal's structure and ground state.", "The crystal lies 6 meV per atom above another structure of this formula, one built by analogy with a form of Lu₂Mo₃Si₄, in space group Pnma."]}, "run_times": {"this_property": ["Our DFT code, r²SCAN single point with band energies, 24 runs (18 atoms, 150 k-points): from 22 s (bands at 216 k-points) to 2.2 min (bands at 1,014 k-points) on 16 vCPUs (AMD EPYC), summing to 22 min.", "BoltzTraP2, band interpolation and Boltzmann transport, 4 runs (18 atoms, 6 bands): from 3 s (75 irreducible k-points) to 9 s (1,469 irreducible k-points) on 4 vCPUs (Intel Xeon), summing to 18 s.", "BoltzTraP2, band interpolation and Boltzmann transport, 2 runs (18 atoms, 6 bands): 55 s (4,058 irreducible k-points) and 6.7 min (11,580 irreducible k-points) on 32 vCPUs (AMD EPYC).", "Together these used 9.9 vCPU-hours."]}}